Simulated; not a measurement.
{"formula": "NiCu3Ga", "space_group": "Cmcm", "property": "plasma frequency and Fermi velocity", "method": {"name": "r²SCAN", "program": "The DFT code and BoltzTraP2 26.3.1", "known_error": "In our tests on 28 metals, its plasma frequencies missed the measured ones by 13% in the median and were mostly too high, most of all in the magnets Fe and FeSn, at 1.7 and 2.6 times the measured."}, "notes": ["BoltzTraP2 interpolated the bands from 735 irreducible k-points. The sums over the Fermi surface are at 300 K, without spin–orbit coupling. The plasma frequency is Drude's, unscreened. All electrons are taken to have one mean free path λ, which isn't calculated. Correlations that make electrons heavier are left out."], "structure": {"cell": {"a": 4.212, "b": 11.506, "c": 4.923}, "sites": [["Ni", "4c", 0, 0.1083, 0.25], ["Cu", "4c", 0, 0.5008, 0.25], ["Cu", "8f", 0, 0.3085, 0.5021], ["Ga", "4c", 0, 0.8873, 0.25]], "relaxed_in": "r²SCAN", "starting_structure": "a calculated one from the Alexandria database"}, "values": {"plasma_frequency_eV": 5.94, "rms_fermi_velocity_1e5_m_per_s": 6.68, "resistivity_times_mean_free_path_1e-16_ohm_m2": 9.62, "lowest_plasma_frequency_eV": 5.26, "highest_plasma_frequency_eV": 6.51, "resistivity_times_mean_free_path_along_best_axis_1e-16_ohm_m2": 7.86, "resistivity_times_mean_free_path_along_worst_axis_1e-16_ohm_m2": 11.9}, "ground_state": {"method": "r²SCAN", "program": "dft", "energy_above_hull_meV_per_atom": 107, "magnetic_order": "none"}, "notes_on_the_results": {"notes": ["The plasma frequency is 6.51 eV along a, 5.98 along b and 5.26 along c, with a root mean square of 5.94. On their own k-mesh, these sums have 0.36 states per eV and atom at the Fermi level.", "The resistivity times λ is 7.86 × 10⁻¹⁶ Ω m² along a, 9.91 along b and 11.9 along c, with a harmonic mean of 9.62."]}, "run_times": {"this_property": ["r²SCAN single point with band energies, 5 runs (10 atoms, 420 k-points): from 12 s (bands at 116 k-points) to 25 s (bands at 320 k-points) on 16 vCPUs (Intel Xeon), summing to 91 s.", "BoltzTraP2, band interpolation and Boltzmann transport, 3 runs (10 atoms, 6 bands): from 14 s (116 irreducible k-points) to 16 s (735 irreducible k-points) on 4 vCPUs (Intel Xeon), summing to 46 s.", "Together these used 27 vCPU-minutes."]}}